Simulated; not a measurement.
{"formula": "Bi3InS6", "space_group": "R3m", "property": "Seebeck coefficient against doping and temperature", "of": {"carriers": "electrons"}, "method": {"name": "Boltzmann equation at a constant relaxation time, on r²SCAN's bands with spin–orbit coupling and without rVV10", "program": "The DFT code and BoltzTraP2 26.3.1", "known_error": "In our tests on 18 doped crystals with gaps under 1 eV in r²SCAN, it missed 76 measured coefficients by 24 μV/K in the median, and nine in ten by under 100. Our checks add no k-points between the lines that a note describes, so a value can occasionally be off by several times what they show, above all where many bands cross near an edge, as in a supercell."}, "notes": ["The undoped values hang on the gap, and the coefficient above all on the assumption that electrons and holes have the same relaxation time. At 300 K they hold only for a perfect crystal, since a real one's defects can outnumber so few carriers.", "Each mass is that of one parabolic band with as many electrons and the same conductivity or Seebeck coefficient. Those are of the electrons alone, and count the undoped crystal's own among them.", "While one sign of carrier conducts, the coefficient depends on how the relaxation time changes with energy, and not on its length. The second set of values has scattering in proportion to the density of states, which in doped crystals missed measurements by more, nearly always falling short, and sometimes had the wrong sign.", "Doping only moves the Fermi level in the static crystal's bands, which is crude at 10²¹ per cm³. Phonon drag and polarons are left out, and whether the crystal can be so doped or so heated isn't calculated.", "The remaining notes are on the crystal's structure and ground state.", "The ground state's two gaps alone don't show whether spin–orbit coupling has inverted the bands.", "Without spin–orbit coupling, the gap in r²SCAN+rVV10 of a compound of Pb, Bi or Po can be far wider than the real one, as it is in PbTe and Bi₂Te₃.", "With spin–orbit coupling a gap in r²SCAN+rVV10 is usually too narrow, unless the bands are inverted, so it needn't be nearer the real one than the gap without."], "caution": "Some of these results are doubtful; see the notes after them.", "values": {"net_doping_per_cm3": [1e+18, 1e+19, 1e+20, 1e+21], "seebeck_coefficient_microvolt_per_K": {"300 K": [-377, -184, -36, null], "600 K": [-439, -251, -80, null], "900 K": [-275, -287, -122, null]}, "seebeck_coefficient_with_scattering_by_density_of_states_microvolt_per_K": {"300 K": [-346, -161, -21, null], "600 K": [-417, -225, -40, null], "900 K": [-354, -255, -65, null]}, "seebeck_coefficient_by_axis_microvolt_per_K": {"a": {"300 K": [-380, -186, -36, null], "600 K": [-442, -252, -80, null], "900 K": [-304, -289, -122, null]}, "c": {"300 K": [-290, -88, 29, null], "600 K": [-230, -142, -30, null], "900 K": [431, -33, -175, null]}}, "conductivity_over_relaxation_time_1e18_per_ohm_m_s": {"300 K": [0.083, 0.81, 6.4, null], "600 K": [0.076, 0.73, 6.1, null], "900 K": [0.18, 0.68, 5.5, null]}, "conductivity_over_relaxation_time_by_axis_1e18_per_ohm_m_s": {"a": {"300 K": [0.12, 1.2, 9.6, null], "600 K": [0.11, 1.1, 9.1, null], "900 K": [0.26, 1.0, 8.3, null]}, "c": {"300 K": [0.0075, 0.051, 0.029, null], "600 K": [0.0036, 0.025, 0.044, null], "900 K": [0.022, 0.02, 0.061, null]}}, "undoped_seebeck_coefficient_microvolt_per_K": {"300 K": -477, "600 K": -282, "900 K": -216}, "undoped_seebeck_coefficient_with_scattering_by_density_of_states_microvolt_per_K": {"300 K": -838, "600 K": -499, "900 K": -359}, "undoped_seebeck_coefficient_by_axis_microvolt_per_K": {"a": {"300 K": -678, "600 K": -357, "900 K": -257}, "c": {"300 K": 826, "600 K": 555, "900 K": 475}}, "undoped_conductivity_over_relaxation_time_1e18_per_ohm_m_s": {"300 K": 1.5e-05, "600 K": 0.012, "900 K": 0.15}, "undoped_conductivity_over_relaxation_time_by_axis_1e18_per_ohm_m_s": {"a": {"300 K": 2e-05, "600 K": 0.017, "900 K": 0.22}, "c": {"300 K": 6.1e-06, "600 K": 0.0031, "900 K": 0.026}}, "undoped_carriers_of_each_sign_per_cm3": {"300 K": 130000000000000.0, "600 K": 1.3e+17, "900 K": 1.8e+18}, "fermi_level_above_the_conduction_band_bottom_eV": {"300 K": [-0.05, 0.02, 0.19, null], "600 K": [-0.15, -0.03, 0.18, null], "900 K": [-0.21, -0.09, 0.15, null]}, "conductivity_mass_in_electron_masses": {"300 K": [0.34, 0.35, 0.44, null], "600 K": [0.38, 0.38, 0.47, null], "900 K": [0.42, 0.43, 0.51, null]}, "seebeck_mass_in_electron_masses": {"300 K": [0.4, 0.39, 0.26, null], "600 K": [0.35, 0.34, 0.3, null], "900 K": [0.33, 0.33, 0.33, null]}, "highest_power_factor_over_relaxation_time_1e10_W_per_m_K2_s": {"300 K": 2.8, "600 K": 5.5, "900 K": 9.0}, "doping_at_that_power_factor_per_cm3": {"300 K": 1e+19, "600 K": 3e+19, "900 K": 6e+20}, "seebeck_coefficient_at_that_power_factor_microvolt_per_K": {"300 K": -163, "600 K": -169, "900 K": -66}, "with_a_coefficient_of_at_least_100_microvolt_per_K": {"highest_power_factor_over_relaxation_time_1e10_W_per_m_K2_s": {"900 K": 8.6}, "doping_at_that_power_factor_per_cm3": {"900 K": 6e+19}, "seebeck_coefficient_at_that_power_factor_microvolt_per_K": {"900 K": -159}}, "gap_of_these_bands_eV": 0.59}, "structure": {"cell": {"a": 3.96, "c": 55.661}, "sites": [["Bi", "3a", 0, 0, 0], ["Bi", "3a", 0, 0, 0.1031], ["Bi", "3a", 0, 0, 0.5041], ["In", "3a", 0, 0, 0.6022], ["S", "3a", 0, 0, 0.197], ["S", "3a", 0, 0, 0.2993], ["S", "3a", 0, 0, 0.41], ["S", "3a", 0, 0, 0.6927], ["S", "3a", 0, 0, 0.8034], ["S", "3a", 0, 0, 0.915]], "relaxed_in": "r²SCAN+rVV10", "starting_structure": "a calculated one, made by putting other elements into a structure from the Materials Project or the Crystallography Open Database and relaxing it with the learned potential PET-OMat"}, "ground_state": {"method": "r²SCAN+rVV10", "program": "dft", "energy_above_hull_meV_per_atom": 42, "magnetic_order": "none"}, "notes_on_the_results": {"notes": ["The undoped crystal's own electrons and holes change the coefficient by 10 μV/K or more up to 10¹⁹ per cm³ at 900 K, and the second set's often at heavier doping and lower temperature too. Those values hang on the gap, and on giving electrons and holes the same relaxation time. r²SCAN usually makes a gap too narrow. HSE06 gives these bands a gap of 0.81 eV.", "The bands have a gap of 0.59 eV, against a gap of 1.20 eV without spin–orbit coupling.", "The sums count the calculated bands' states within 1.2 eV of the band edges, with BoltzTraP2's limit on the Fermi function's argument (fd._FD_XMAX) set to 60. For the second set, our script finds the mean squared velocity at each energy in bins of 0.005 meV, on up to eight randomly shifted k-meshes.", "BoltzTraP2 interpolated the bands from 611 k-points that symmetry leaves distinct, and misses further points near the edges by about 2 meV. The crystal's lattice planes lie up to 18.6 Å apart, so each k-point near a band edge was put on a line of 16 across the zone, at right angles to those planes. As a check, the sums were repeated with lines of half as many, and with a Fourier series that is smoother from one line to the next, each time with other random shifts. That changes the given tables of Seebeck coefficients and conductivities by 4% or less, with a coefficient's size taken as at least 86 μV/K and at most 500.", "A null Seebeck coefficient at one doping is where the Fermi level would lie over 0.5 eV beyond the gap, which wasn't calculated.", "The values without an axis are for grains of all orientations side by side. It can conduct under 5% as well along c as it does at best, so the coefficient there is of little use, and a few carriers of the other sign can set it.", "The highest power factor is sought among the dopings of 10¹⁷ to 10²¹ per cm³ that give the coefficient the carriers' own sign, and leave the Fermi level within 0.5 eV of the gap. At 900 K it is still rising at one of those limits. At 900 K its coefficient is under 100 μV/K in size, so the carriers' own conduction of heat would leave a poor thermoelectric.", "The remaining notes are on the crystal's structure and ground state.", "The crystal's relaxation moved far from the starting structure."]}, "run_times": {"this_property": ["r²SCAN single point, 2 runs (10 atoms): 7 s (49 k-points) and 13 s (196 k-points) on 4 vCPUs (AMD EPYC).", "r²SCAN single point with band energies, 3 runs (10 atoms, 49 k-points): from 7 s (bands at 6 k-points) to 22 s (bands at 42 k-points) on 4 vCPUs (AMD EPYC), summing to 39 s.", "r²SCAN+SOC single point with band energies, 6 runs (10 atoms, 49 k-points): from 15 s (bands at 24 k-points) to 3.3 min (bands at 181 k-points) on 16 vCPUs, summing to 6.6 min.", "BoltzTraP2, band interpolation and Boltzmann transport, 3 runs (10 atoms, 16 bands): from 31 s (311 irreducible k-points) to 1.8 min (611 irreducible k-points) on 4 vCPUs (AMD EPYC), summing to 3.8 min.", "Together these used 2.1 vCPU-hours."]}}